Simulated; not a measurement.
{"formula": "Zr6Co7Al16", "space_group": "Fm-3m", "property": "Bader charges", "method": {"name": "r²SCAN, with Bader's analysis of the density", "program": "our DFT code", "known_error": "In our tests on over 100 crystals, our DFT code's and VASP's mean charges of an element differed by 0.01 e in the median, and by about 0.3 e at most, in perchlorates, where our DFT code's match a calculation with all the electrons."}, "notes": ["Sites are numbered by element in the order of the structure's list, and are given only where an element's atoms differ by 0.05 e or more.", "A Bader charge is not an oxidation state: in a salt it's usually smaller, and in an alloy it also counts how the atoms share the space.", "Our own script averages the atoms' charges, and gives any maximum of the density on a bond between two like atoms of a non-metal or metalloid to those atoms.", "Electrons between the atoms, as in an electride, count as an atom's unless the density has a maximum there.", "The remaining notes are on the crystal's structure and ground state.", "r²SCAN puts the magnetic metals Cr, Fe and Co too low in energy beside many of their compounds, so one that has been made can seem unstable, most of all where that element is among its competing phases.", "r²SCAN can give a metal moments that are too large, or that the real one lacks, and can choose the wrong order."], "structure": {"cell": {"a": 12.005}, "sites": [["Zr", "24e", 0.3009, 0, 0], ["Co", "4a", 0, 0, 0], ["Co", "24d", 0, 0.25, 0.25], ["Al", "32f", 0.1184, 0.1184, 0.1184], ["Al", "32f", 0.3332, 0.3332, 0.3332]], "relaxed_in": "r²SCAN", "starting_structure": "a calculated one from the Materials Project"}, "values": {"mean_charges_e": {"Zr": 1.18, "Co": -3.32, "Al": 1.01}, "charges_of_unlike_sites_e": {"Co1": -3.63, "Co2": -3.27, "Al1": 1.13, "Al2": 0.9}, "mean_basin_volumes_Å3": {"Zr": 16.2, "Co": 25.0, "Al": 10.0}}, "ground_state": {"method": "r²SCAN", "program": "our DFT code", "energy_above_hull_meV_per_atom": 4, "magnetic_order": "ferrimagnetic"}, "run_times": {"this_property": ["Our DFT code, r²SCAN single point with Bader charges (29 atoms, 6×6×6 k-mesh, spin-polarised): 53 s on 16 vCPUs (AMD EPYC)."]}}